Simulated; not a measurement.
{"material": "In(101) on TaN-ended TaN(11−21) (ε-TaN structure)", "family": "metal films on conducting carbides and nitrides", "design": {"metal": "In(101)", "substrate": "epsilon-TaN(11-21):TaN"}, "interface": "In(101) on TaN-ended TaN(11−21) (ε-TaN structure)", "metal_structure": "body-centred tetragonal", "model": "A clean film on a clean face, at 0 K. It is strained to a common cell with at least six of its atoms to a layer, and never to a smaller one or a multiple of that, even where the two lattices match, so it usually meets the face at many different sites. The work of adhesion is the work to part them, or twice the metal's surface energy if that is less. The contact angle follows from it by the Young–Dupré equation.", "method": "r²SCAN+rVV10 with PAW at 450 eV, in the DFT code. The learned potential PET-MAD searched for the face's reconstruction and the film's placing, and DFT relaxed the lowest that it found, with the ceramic's lower half held and the film's outer layers rigid. There is no dipole correction. Each material's crystal and surface energy, and an insulator's band edges, were calculated once beforehand, and aren't among this design's timed runs.", "check_against_measurements": {"summary": "The work of adhesion was compared with published wetting, mostly read at second hand (Samsonov 1980, Xiao 1996, Nicholas 1998, Frage 2002, and others). Nearly all is of liquid drops, whose works were divided by 0.78, the median ratio of the liquids' measured tensions to the calculated surface energies. Only six pairs on these crystals were scored, too few for a verdict. Changes between Ag, Cu, Co and Ni on TiN were 0.89 J/m² off, against 1.68 for predicting none. The one change of substrate was 2.7 J/m² off, against a single doubtful angle for Co on ZrN, so the least change is supported only for a change of metal. On TiN and TiC, Ag, Cu, Co and Sn came out 0.5 to 1.2 J/m² too high. Pairs that reacted in the laboratory or were disputed were left out, though some are allowed here, such as Co on TiC. The angle was not scored, and the height is unchecked. Those six are all on the rock salt structure. Two that were found later, Cu on Mo₂C and Ag on Ti₂SnC, were missed by 0.1 and 0.2 J/m². The second was calculated to wet fully, so its value is just twice silver's surface energy. The other structures are unchecked, as are films of Sb, Bi and compounds.", "properties": {"work of adhesion": {"bar": "missed, with an error in a change of 1.30 J/m² where at most 0.45 was allowed, on 4 independent changes where 8 were needed", "least_change_taken_as_resolved": "1.5 J/m²"}}}, "warnings": ["This face's ending names its highest atoms, or an ionic crystal's highest cation, which needn't make up its whole outer plane."], "caution": "Some of these results are doubtful; see the notes after them.", "work_of_adhesion_J_per_m2": 1.03, "work_to_part_J_per_m2": 1.78, "work_to_part_before_sides_relax_J_per_m2": 2.17, "work_to_part_by_PET_MAD_J_per_m2": 1.36, "given_back_as_sides_relax_J_per_m2": {"film": 0.2, "ceramic": 0.19}, "contact_angle_degrees": 0, "metal_surface_energy_J_per_m2": 0.52, "ceramic_surface_energy_mean_of_both_faces_J_per_m2": 3.29, "first_layer_above_highest_ceramic_atom_angstrom": 2.29, "first_layer_to_nearest_ceramic_atom": {"In–Ta": {"least_angstrom": 2.93, "mean_angstrom": 3.04, "film_atoms": 11, "film_atoms_near_the_least": 11, "near_means_within_angstrom": 0.35}, "In–N": {"least_angstrom": 2.34, "mean_angstrom": 3.0, "film_atoms": 11, "film_atoms_near_the_least": 2, "near_means_within_angstrom": 0.35}}, "in_the_top_angstrom_of_a_cell_of_the_bare_face": "3 N and 3 Ta", "area_angstrom2": 105.0, "film_principal_strains": [0.0172, -0.0121], "angle_as_laid_between_film_shortest_in_plane_bond_and_face_shortest_repeat_degrees": 9.6, "k_mesh": [4, 2, 1], "crystals": ["TaN is indexed in P-62m, with a = 5.189 Å, c = 2.904 Å, as DFT relaxed it. It started from the Crystallography Open Database's entry 2106407, which PET-MAD relaxed first."], "structure_relaxed_by_PET_MAD": {"cell_angstrom": [[5.946, 0.0, 0.0], [-2.537, 17.658, 0.0], [0.0, 0.0, 30.565]], "elements": ["Ta", "Ta", "Ta", "N", "N", "N", "N", "N", "N", "N", "N", "N", "Ta", "Ta", "Ta", "Ta", "Ta", "Ta", "Ta", "Ta", "Ta", "N", "N", "N", "N", "N", "N", "N", "N", "N", "Ta", "Ta", "Ta", "Ta", "Ta", "Ta", "Ta", "Ta", "Ta", "N", "N", "N", "N", "N", "N", "N", "N", "N", "Ta", "Ta", "Ta", "Ta", "Ta", "Ta", "Ta", "Ta", "Ta", "N", "N", "N", "N", "N", "N", "N", "N", "N", "Ta", "Ta", "Ta", "Ta", "Ta", "Ta", "Ta", "Ta", "Ta", "N", "N", "N", "N", "N", "N", "N", "N", "N", "Ta", "Ta", "Ta", "Ta", "Ta", "Ta", "In", "In", "In", "In", "In", "In", "In", "In", "In", "In", "In", "In", "In", "In", "In", "In", "In", "In", "In", "In", "In", "In", "In", "In", "In", "In", "In", "In", "In", "In", "In", "In", "In", "In", "In", "In", "In", "In", "In", "In", "In", "In", "In", "In"], "positions_angstrom": [[4.178, 4.462, 6.257], [3.333, 10.348, 6.257], [2.487, 16.235, 6.257], [1.261, 1.68, 6.33], [0.416, 7.566, 6.33], [-0.43, 13.452, 6.33], [4.218, 2.735, 5.5], [3.372, 8.621, 5.5], [2.526, 14.507, 5.5], [3.668, 0.062, 6.574], [2.823, 5.948, 6.574], [1.977, 11.834, 6.574], [5.208, 1.657, 6.729], [4.363, 7.543, 6.729], [3.517, 13.429, 6.729], [0.792, 5.702, 6.825], [-0.053, 11.588, 6.825], [-0.899, 17.474, 6.825], [2.24, 2.652, 7.735], [1.394, 8.538, 7.735], [0.549, 14.424, 7.735], [5.058, 5.81, 8.11], [4.213, 11.696, 8.11], [3.367, 17.582, 8.11], [4.017, 1.968, 8.535], [3.172, 7.854, 8.535], [2.326, 13.741, 8.535], [1.384, 4.321, 8.486], [0.539, 10.207, 8.486], [-0.307, 16.093, 8.486], [5.268, 3.783, 8.735], [4.422, 9.669, 8.735], [3.577, 15.555, 8.735], [3.004, 5.746, 8.731], [2.158, 11.632, 8.731], [1.313, 17.519, 8.731], [0.846, 0.976, 9.685], [0.0, 6.862, 9.685], [-0.846, 12.748, 9.685], [3.663, 4.231, 10.147], [2.81, 10.112, 10.142], [1.962, 15.994, 10.136], [2.608, 0.356, 10.45], [1.761, 6.244, 10.455], [0.913, 12.126, 10.453], [-0.007, 2.618, 10.462], [-0.857, 8.504, 10.46], [-1.706, 14.385, 10.463], [1.582, 4.086, 10.667], [0.73, 9.97, 10.666], [-0.118, 15.854, 10.663], [3.827, 2.138, 10.672], [2.977, 8.024, 10.67], [2.127, 13.904, 10.673], [4.535, 5.227, 11.683], [3.665, 11.106, 11.692], [2.84, 16.996, 11.665], [2.272, 2.613, 12.124], [1.42, 8.503, 12.13], [0.565, 14.378, 12.117], [0.385, 4.565, 12.378], [-0.48, 10.461, 12.373], [-1.322, 16.348, 12.381], [4.488, 1.013, 12.38], [3.622, 6.904, 12.378], [2.776, 12.787, 12.4], [0.16, 2.432, 12.613], [-0.692, 8.312, 12.614], [-1.55, 14.204, 12.618], [2.395, 0.491, 12.603], [1.533, 6.387, 12.618], [0.694, 12.257, 12.615], [3.174, 3.657, 13.647], [2.315, 9.551, 13.643], [1.478, 15.423, 13.616], [0.772, 0.877, 13.992], [-0.078, 6.761, 13.942], [-0.947, 12.651, 13.991], [4.948, 2.959, 14.336], [4.074, 8.827, 14.318], [3.237, 14.744, 14.315], [2.234, 5.314, 14.339], [1.343, 11.171, 14.349], [0.538, 17.062, 14.288], [0.138, 4.724, 14.502], [-0.743, 10.608, 14.487], [-1.556, 16.488, 14.514], [4.639, 0.814, 14.497], [3.842, 6.67, 14.491], [2.92, 12.582, 14.541], [5.392, 6.135, 17.068], [8.191, 4.689, 16.908], [6.065, 9.323, 16.974], [8.629, 7.852, 16.956], [6.086, 13.709, 15.78], [3.41, 10.884, 16.981], [5.737, 16.547, 17.148], [3.093, 13.999, 17.197], [5.368, 19.486, 15.772], [2.756, 17.201, 17.055], [5.133, 2.791, 16.991], [4.371, 4.952, 19.71], [7.245, 3.345, 19.654], [4.431, 8.204, 19.637], [7.406, 6.571, 19.667], [4.469, 11.46, 19.716], [7.427, 9.836, 19.64], [4.53, 14.631, 19.763], [7.342, 12.995, 19.687], [4.41, 17.889, 19.676], [7.414, 16.199, 19.709], [1.493, 19.42, 19.725], [6.019, 4.799, 22.366], [8.952, 3.194, 22.366], [6.098, 8.01, 22.366], [9.032, 6.404, 22.366], [6.178, 11.22, 22.366], [3.164, 9.615, 22.366], [6.257, 14.431, 22.366], [3.244, 12.826, 22.366], [6.336, 17.641, 22.366], [3.323, 16.036, 22.366], [3.403, 19.247, 22.366], [4.875, 6.404, 25.065], [7.808, 4.799, 25.065], [4.954, 9.615, 25.065], [7.888, 8.01, 25.065], [5.034, 12.826, 25.065], [7.967, 11.22, 25.065], [5.113, 16.036, 25.065], [2.1, 14.431, 25.065], [5.192, 19.247, 25.065], [2.179, 17.641, 25.065], [4.795, 3.194, 25.065]]}, "structure_relaxed_by_DFT": {"cell_angstrom": [[5.946, 0.0, 0.0], [-2.537, 17.658, 0.0], [0.0, 0.0, 30.565]], "elements": ["Ta", "Ta", "Ta", "N", "N", "N", "N", "N", "N", "N", "N", "N", "Ta", "Ta", "Ta", "Ta", "Ta", "Ta", "Ta", "Ta", "Ta", "N", "N", "N", "N", "N", "N", "N", "N", "N", "Ta", "Ta", "Ta", "Ta", "Ta", "Ta", "Ta", "Ta", "Ta", "N", "N", "N", "N", "N", "N", "N", "N", "N", "Ta", "Ta", "Ta", "Ta", "Ta", "Ta", "Ta", "Ta", "Ta", "N", "N", "N", "N", "N", "N", "N", "N", "N", "Ta", "Ta", "Ta", "Ta", "Ta", "Ta", "Ta", "Ta", "Ta", "N", "N", "N", "N", "N", "N", "N", "N", "N", "Ta", "Ta", "Ta", "Ta", "Ta", "Ta", "In", "In", "In", "In", "In", "In", "In", "In", "In", "In", "In", "In", "In", "In", "In", "In", "In", "In", "In", "In", "In", "In", "In", "In", "In", "In", "In", "In", "In", "In", "In", "In", "In", "In", "In", "In", "In", "In", "In", "In", "In", "In", "In", "In"], "positions_angstrom": [[4.178, 4.462, 6.257], [3.333, 10.348, 6.257], [2.487, 16.235, 6.257], [1.261, 1.68, 6.33], [0.416, 7.566, 6.33], [-0.43, 13.452, 6.33], [4.218, 2.735, 5.5], [3.372, 8.621, 5.5], [2.526, 14.507, 5.5], [3.668, 0.062, 6.574], [2.823, 5.948, 6.574], [1.977, 11.834, 6.574], [5.208, 1.657, 6.729], [4.363, 7.543, 6.729], [3.517, 13.429, 6.729], [0.792, 5.702, 6.825], [-0.053, 11.588, 6.825], [-0.899, 17.474, 6.825], [2.24, 2.652, 7.735], [1.394, 8.538, 7.735], [0.549, 14.424, 7.735], [5.058, 5.81, 8.11], [4.213, 11.696, 8.11], [3.367, 17.582, 8.11], [4.017, 1.968, 8.535], [3.172, 7.854, 8.535], [2.326, 13.741, 8.535], [1.384, 4.321, 8.486], [0.539, 10.207, 8.486], [-0.307, 16.093, 8.486], [5.268, 3.783, 8.735], [4.422, 9.669, 8.735], [3.577, 15.555, 8.735], [3.004, 5.746, 8.731], [2.158, 11.632, 8.731], [1.313, 17.519, 8.731], [0.846, 0.976, 9.685], [0.0, 6.862, 9.685], [-0.846, 12.748, 9.685], [3.648, 4.215, 10.108], [2.803, 10.102, 10.113], [1.955, 15.986, 10.109], [2.614, 0.346, 10.45], [1.772, 6.234, 10.454], [0.921, 12.117, 10.455], [-0.02, 2.625, 10.471], [-0.862, 8.509, 10.466], [-1.715, 14.391, 10.472], [1.575, 4.082, 10.658], [0.729, 9.964, 10.655], [-0.121, 15.85, 10.66], [3.813, 2.134, 10.662], [2.972, 8.015, 10.664], [2.119, 13.9, 10.666], [4.549, 5.232, 11.631], [3.679, 11.119, 11.648], [2.844, 17.01, 11.631], [2.245, 2.587, 12.089], [1.414, 8.478, 12.097], [0.545, 14.353, 12.092], [0.39, 4.574, 12.372], [-0.473, 10.456, 12.355], [-1.319, 16.34, 12.365], [4.47, 1.027, 12.362], [3.645, 6.904, 12.362], [2.769, 12.795, 12.38], [0.146, 2.44, 12.605], [-0.689, 8.311, 12.603], [-1.561, 14.205, 12.61], [2.387, 0.487, 12.588], [1.56, 6.377, 12.609], [0.691, 12.254, 12.601], [3.178, 3.656, 13.589], [2.313, 9.535, 13.608], [1.47, 15.43, 13.577], [0.751, 0.874, 13.942], [-0.05, 6.771, 13.919], [-0.953, 12.649, 13.956], [4.957, 3.001, 14.289], [4.102, 8.85, 14.272], [3.243, 14.761, 14.289], [2.278, 5.338, 14.294], [1.359, 11.198, 14.296], [0.542, 17.09, 14.256], [0.164, 4.766, 14.486], [-0.741, 10.609, 14.459], [-1.574, 16.501, 14.477], [4.636, 0.812, 14.468], [3.879, 6.69, 14.473], [2.926, 12.578, 14.507], [5.368, 6.038, 17.117], [8.233, 4.682, 16.955], [6.051, 9.144, 16.846], [8.683, 7.861, 16.968], [6.055, 13.763, 15.715], [3.456, 10.824, 16.945], [5.576, 16.496, 17.211], [3.066, 13.888, 17.227], [5.345, 19.528, 15.741], [2.6, 17.054, 16.994], [5.095, 2.681, 17.019], [4.282, 4.877, 19.653], [7.108, 3.334, 19.559], [4.452, 8.24, 19.54], [7.436, 6.576, 19.579], [4.453, 11.469, 19.614], [7.394, 9.811, 19.497], [4.57, 14.603, 19.661], [7.269, 12.893, 19.547], [4.302, 17.911, 19.553], [7.454, 16.038, 19.621], [1.305, 19.29, 19.592], [6.046, 4.786, 22.162], [8.98, 3.181, 22.162], [6.126, 7.997, 22.162], [9.059, 6.392, 22.162], [6.205, 11.208, 22.162], [3.192, 9.602, 22.162], [6.284, 14.418, 22.162], [3.271, 12.813, 22.162], [6.364, 17.629, 22.162], [3.351, 16.023, 22.162], [3.43, 19.234, 22.162], [4.902, 6.392, 24.861], [7.836, 4.786, 24.861], [4.982, 9.602, 24.861], [7.915, 7.997, 24.861], [5.061, 12.813, 24.861], [7.995, 11.208, 24.861], [5.14, 16.023, 24.861], [2.128, 14.418, 24.861], [5.22, 19.234, 24.861], [2.207, 17.629, 24.861], [4.823, 3.181, 24.861]]}, "work_of_adhesion_is_capped": "The calculated work to part is larger than the metal's own work of cohesion, so the work of adhesion is the latter. The work to part is the interface's, and a margin of under about 0.1 J/m² doesn't settle which would break first.", "notes_on_the_results": {"warnings": ["The first layer's atoms have moved sideways against one another by 0.6 Å in rms, so that layer has turned or rearranged under the rest of the film, and the results are for that structure. In PET-MAD this placing takes 1.36 J/m² to part, against a median of 1.40 for all 16."]}, "run_times": ["search of a film's placings with PET-MAD (134 atoms): 150 s on 16 vCPUs (AMD EPYC).", "r²SCAN+rVV10 relaxation of a slab, 5 runs (44 to 134 atoms): 78 to 441 s each on 16 vCPUs (AMD EPYC, Intel Xeon)."]}